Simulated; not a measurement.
{"formula": "LiBaZr2F11", "space_group": "I4/m", "property": "spin–orbit splittings at the band edges", "method": {"name": "r²SCAN with spin–orbit coupling", "program": "dft", "known_error": "In our tests on 11 semiconductors with no atom heavier than tellurium, r²SCAN's split-off energies were typically 5% under the measured ones (in Carrier and Wei, arXiv:cond-mat/0403409), while its gaps are usually too narrow, and its spin splittings have had only one test against measurement (Sakano et al., arXiv:1205.3005)."}, "notes": ["The bands, and so the gap, were made self-consistent with spin–orbit coupling, with no atom moved.", "The crystal has an inversion, which with time reversal keeps every level twofold, so no band's spins are split.", "The remaining notes are on the crystal's structure and ground state.", "The gap of a halide in r²SCAN is typically 25 to 35% too narrow, by our tests."], "values": {"r²SCAN_gap_without_the_coupling_eV": 6.72, "r²SCAN_gap_with_the_coupling_eV": 6.72, "valence_top_at": "Γ", "conduction_bottom_at": "Γ", "valence_spin_splitting_meV": 0, "valence_spin_splitting_coefficient_α_eV_Å": 0, "conduction_spin_splitting_meV": 0, "conduction_spin_splitting_coefficient_α_eV_Å": 0}, "structure": {"cell": {"a": 8.182, "c": 11.259}, "sites": [["Li", "4d", 0, 0.5, 0.25], ["Ba", "4e", 0, 0, 0.1943], ["Zr", "8h", 0.2145, 0.3618, 0], ["F", "4c", 0, 0.5, 0], ["F", "8h", 0.118, 0.8116, 0], ["F", "16i", 0.0726, 0.2062, 0.3951], ["F", "16i", 0.1104, 0.3246, 0.1642]], "relaxed_in": "r²SCAN", "starting_structure": "a measured one from the Crystallography Open Database"}, "ground_state": {"method": "r²SCAN", "program": "dft", "energy_above_hull_meV_per_atom": 0, "magnetic_order": "none"}, "notes_on_the_results": {"notes": ["Without the coupling, neither edge is a threefold level that lies clear of the other bands, so no split-off energy is given."]}, "run_times": {"this_property": ["r²SCAN+SOC single point with band energies (30 atoms, 3×3×3 k-mesh, with a search for the band edges over many further k-points): 19 s on 16 vCPUs (AMD EPYC)."]}}